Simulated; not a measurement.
{"film": "amorphous In–Ga oxide (In:Ga = 3:1)", "defect": "one H in an oxygen vacancy", "method": "Plane-wave PAW DFT in VASP 6.6.1, with the potentials In_d, Ga_d_GW, Zn, O and H, at 450 eV, in a periodic amorphous cell of about 72 metal atoms, made self-consistent at the one k-point (¼, ¼, ¼). Each run begins with a rough one in PBEsol, which in a charged cell gives a BRMIX warning, as it starts from neutral atoms. Every run is a single point at a structure that r²SCAN relaxed in our DFT code, in a cell that a learned potential had quenched. A defect's structure is a minimum from a search about one site. It needn't be the lowest there, nor its charge the stable one. The cell has one defect for about 100 O, and a uniform background cancels any charge. Its O are matched to the perfect film's by the least movement, which also names any vacant site, and a distance from the defect is from the nearest of that site and its H. r²SCAN and LAK are meta-GGAs, and HSE06 is a screened hybrid. A shift is a core electron's binding energy, as XPS sees it, less its element's mean in the perfect cell. An initial-state shift has no hole, and is that of the depth of r²SCAN's 1s level, for the metals too. A shift with the hole comes from the cost in total energy of taking an electron from one atom's O 1s, In 3d, Ga 2p or Zn 2p shell and out of the cell, while the valence electrons relax, without spin, and the atoms and the other core electrons are held. That cost less the 1s level's depth is set against its mean over eight O, or two atoms of that metal, drawn at random from the perfect cell, and the difference is added to the initial-state shift. A defect's cell is aligned with the perfect one on the levels of the half of the atoms that lie furthest from the defect. The atoms described are any hydroxyl's O, the nearest metal to any H on metal and, where electrons are trapped, the nearby metal or pair of metals whose spheres gain most s electrons in r²SCAN. Beside an H, those must also match the metals that hold the electrons in our DFT code. If that leaves no O or no metal, the most changed one is added, which is that within 4 Å whose 1s level the defect moves most, up or down. In, Ga and Zn count as bonded to O within 2.65, 2.35 and 2.5 Å, and to H within 2.45, 2.2 and 2.25, and H to O within 1.3.", "film's_making": "The film is modelled by 8 cubic, periodic and stoichiometric cells of 180 atoms, with no surface and no hydrogen of their own. A learned potential cooled each from a melt, at 10 K/ps from 1,900 to 700 K, at no pressure. r²SCAN relaxed the cells to zero pressure, though a cube keeps a shear stress of about 1 GPa, and aged them: it put a vacancy (neutral, and +2) or a proton at each O, or a hydride beside each metal atom, relaxed, undid that and relaxed again, and kept any form that was over 0.04 eV lower with no O–O or metal–metal bond. A wider search can still find lower ones. A sputtered or ALD film isn't made so, and its structure may differ.", "known_errors": "An initial-state shift can have the wrong sign beside a defect: in our first 450 or so defects, r²SCAN's hole added 0.4 to 1.0 eV at a hydroxyl, and took 0.3 to 1.0 eV from a metal with trapped electrons, 0.2 ± 0.1 from a hydride's metal and 0.1 ± 0.2 from an O beside a vacancy. Beside a charged defect that was alone, with no free carriers, the shifts would be roughly 0.2 eV higher for each positive charge and lower for each negative one, which can be 100% of them, and that isn't added. The few drawn atoms leave the zero of the shifts with a hole unsure by about 0.04 eV, or 8% of a shift of 0.5 eV. In five defects' cells, a cutoff of 600 eV or four k-points moved r²SCAN's shifts by at most 0.01 eV, or 2% of their mean size. Between gases, such shifts were within about 5% of those of PySCF with all electrons, though each metal had only two or three gases. No larger cell was tried, and no second code has repeated a film.", "lab_check": "Against hydroxyls' measured O 1s shifts in eight crystalline hydroxides and oxyhydroxides, r²SCAN's were 14% (0.16 eV) off on average, mostly too small, which passes our bar of 25%. LAK's and HSE06's were 12% off. In amorphous InGaZnO₄, ZnGa₂O₄ and ZnAl₂O₄, seven separations of O 1s from a metal's line, less the same in that metal's own oxide, were 92% (0.23 eV) off in r²SCAN, which misses that bar, though the sources themselves scatter by 0.1 to 0.3 eV. The shifts of metal–metal bonds in GaSe and InSe had the right sign and were 33% too small, but are too few for a test. No shift at a vacancy or a hydride was checked.", "series": "XPS shifts: single H atoms in oxygen vacancies in amorphous In–Ga oxide (In:Ga = 3:1)", "cell": {"name": "cell 2, site 76", "atoms_with_no_defect": "In54 Ga18 O108", "side_Å": 13.36, "film's_density_g/cm³": 6.51}, "charge": "−1", "hydrogen_is": "H on metal", "metals_about_the_vacant_site_in_the_perfect_film": "InGa2", "atoms_within_4_Å_of_the_defect_or_described_below,_by_their_numbers_in_this_cell,_xyz_in_Å": "the vacant site: 0.12 -0.46 -0.46; H 179: 0.00 0.00 0.00; Ga 56: 0.35 -0.93 1.23; In 5: 0.91 1.24 -1.18; O 105: 0.44 -0.48 -2.41; Ga 64: 1.74 -1.75 -2.18; O 151: -0.43 -2.60 1.16; O 95: -0.72 -0.29 2.64; O 100: 0.56 2.34 1.45; O 176: 2.06 -0.93 1.81; O 147: -2.48 1.41 0.45; Ga 55: -2.33 1.09 -1.34; O 162: -2.34 -0.60 -2.00; O 170: -0.89 1.90 -2.15; O 133: 2.82 1.49 -0.01; O 126: 1.26 -3.42 -1.47; Ga 71: 0.64 -3.82 0.31; In 26: -1.13 -0.58 -3.85; In 17: 0.27 1.41 3.37; O 117: 2.53 1.30 -2.59; In 0: 3.76 -0.10 -1.46; O 136: 1.08 3.46 -1.32; In 44: -2.96 1.03 2.41", "about_this_form": ["A wider search in r²SCAN has since found a lower form at this site and charge.", "In r²SCAN this form's highest filled level lies over the conduction edge or within 0.3 eV of it, so in a larger cell the band may take its electrons.", "Its H is bonded as at charge +1, and metals nearby trap the two further electrons. Except in Ga-rich films with no In, such forms nearly always lie over their site's form at +1 in HSE06, even with the Fermi level at the conduction edge."], "atoms": [{"line": "O 1s of atom 162", "is": "the most changed O within 4 Å", "neighbours_(and_how_many_O_each_metal_has)": "Ga at 1.81 Å (4 O), In at 2.04 Å (5 O), In at 2.22 Å (6 O)", "from_the_defect_Å": 2.91, "in_the_perfect_film": "Ga at 1.87 Å (4 O), Ga at 2.00 Å (5 O), In at 2.09 Å (5 O), In at 2.64 Å (7 O)", "moved_from_there_Å": 0.33, "initial-state_shift_in_r²SCAN_eV": -0.47, "of_which_the_change_from_the_perfect_film_eV": -0.94, "shift_with_the_hole_eV": {"r²SCAN": -0.3, "LAK": -0.32, "HSE06": -0.32}}, {"line": "Ga 2p of atom 56", "is": "the nearest metal to an H on metal", "neighbours": "O at 1.80, 1.85 and 1.88 Å; H at 1.58 Å; nearest metal In at 2.99 Å", "from_the_defect_Å": 1.58, "in_the_perfect_film": "O at 1.81, 1.81, 1.87 and 1.88 Å; nearest metal In at 2.98 Å", "moved_from_there_Å": 0.09, "initial-state_shift_in_r²SCAN_eV": -0.02, "of_which_the_change_from_the_perfect_film_eV": 0.35, "shift_with_the_hole_eV": {"r²SCAN": -0.23, "LAK": -0.23, "HSE06": -0.25}}, {"line": "In 3d of atom 0", "is": "a metal with a share of the trapped electrons", "neighbours": "O at 2.14, 2.18, 2.23 and 2.35 Å; nearest metal Ga at 2.70 Å", "from_the_defect_Å": 3.79, "in_the_perfect_film": "O at 2.07, 2.19, 2.21, 2.23, 2.28 and 2.43 Å; nearest metal In at 3.01 Å", "moved_from_there_Å": 0.97, "s_electrons_gained_in_r²SCAN": 0.16, "initial-state_shift_in_r²SCAN_eV": 0.08, "of_which_the_change_from_the_perfect_film_eV": 0.0, "shift_with_the_hole_eV": {"r²SCAN": -0.52, "LAK": -0.54, "HSE06": -0.6}}, {"line": "Ga 2p of atom 64", "is": "a metal with a share of the trapped electrons", "neighbours": "O at 1.83, 1.88 and 2.03 Å; nearest metal In at 2.70 Å", "from_the_defect_Å": 2.69, "in_the_perfect_film": "O at 1.82, 1.87, 1.99, 2.00 and 2.06 Å; nearest metal In at 2.92 Å", "moved_from_there_Å": 2.11, "s_electrons_gained_in_r²SCAN": 0.14, "initial-state_shift_in_r²SCAN_eV": 0.06, "of_which_the_change_from_the_perfect_film_eV": 0.09, "shift_with_the_hole_eV": {"r²SCAN": -0.61, "LAK": -0.64, "HSE06": -0.66}}], "other_atoms_within_4_Å": {"columns": "the atom (and its neighbours), its distance from the defect in Å, its initial-state shift in r²SCAN, and the change in that from the perfect film, in eV", "rows": ["In 5 (5 O and 1 H, was 6 O) 1.94 0.19 -0.01", "O 105 (In2Ga) 1.97 -0.79 0.20", "O 151 (InGa2) 2.74 0.13 0.00", "O 95 (In3Ga) 2.75 0.27 0.05", "O 100 (In3, was In4) 2.81 -0.46 -0.24", "O 176 (In2Ga) 2.89 -0.69 -0.10", "O 147 (In2Ga) 2.89 -0.42 -0.15", "Ga 55 (4 O) 2.90 -0.58 -0.37", "O 170 (In2Ga) 3.00 -0.12 0.12", "O 133 (In4) 3.19 -0.43 -0.15", "O 126 (Ga3) 3.33 0.30 0.00", "Ga 71 (4 O) 3.48 0.12 0.04", "In 26 (6 O, was 7 O) 3.61 -0.14 0.10", "In 17 (5 O) 3.66 0.06 0.10", "O 117 (In4, was In3) 3.67 -0.50 -0.09", "O 136 (In4) 3.86 -0.09 -0.06", "In 44 (6 O) 3.95 0.12 0.03"]}, "initial-state_shifts_in_r²SCAN_of_the_cell's_107_O": {"mean_change_from_the_perfect_film_of_the_12_within_4_Å_eV": -0.11, "greatest_eV": {"here": 0.83, "at_the_same_sites_in_the_perfect_film": 0.83}, "number_over_+0.8_eV": {"here": 1, "at_the_same_sites_in_the_perfect_film": 1}}, "rough_addition_to_the_shifts_beside_the_defect_if_it_were_alone,_with_no_background_or_free_carriers,_as_a_point_charge_in_the_film's_calculated_static_permittivity_eV": -0.17, "mean_seconds_for_one_hole_on_16_vCPUs,_with_the_last_two_starting_from_r²SCAN's_orbitals": {"the start in PBEsol": 299, "r²SCAN": 468, "LAK": 770, "HSE06": 2802}, "run_times": ["r²SCAN ground state, with core levels and field gradients, in VASP, 2 runs (180 atoms): 729 to 739 s each on 16 vCPUs (AMD EPYC, Intel Xeon).", "single points with a core hole in r²SCAN, then LAK, then HSE06, in VASP, 4 runs (180 atoms): 3,730 to 4,661 s each on 16 vCPUs (AMD EPYC, Intel Xeon).", "LAK ground state, with core levels and field gradients, in VASP (180 atoms): 758 s on 16 vCPUs (Intel Xeon).", "HSE06 ground state, with core levels and field gradients, in VASP (180 atoms): 3,480 s on 16 vCPUs (AMD EPYC)."]}